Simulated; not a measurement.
{"formula": "C13H8ClNO3", "space_group": "P-1", "property": "refractive index and optical absorption", "method": {"name": "r²SCAN+rVV10 by independent particles, moved to HSE06's gap, without excitons, local fields, phonons or spin–orbit coupling", "program": "dft", "known_error": "In our tests on three crystals of molecules or rare-gas atoms the refractive index was 6 to 9% too high, partly because their relaxed cells are denser than the measured ones."}, "notes": ["Local fields, which are strong in a molecule or a molecular ion, would lower the index most along its bonds, and can halve the birefringence, though they hardly changed a carbonate's.", "The onsets rest on HSE06's gap, which is too narrow in such crystals, and leave out excitons, which lower a real edge and so take back much of that error, or reverse it. In our two tests, that gap lay 0.3 and 0.4 eV above the measured edge of absorption.", "Coordinates of k are in the reciprocal axes of the conventional cell.", "The remaining notes are on the crystal's structure and ground state.", "In a crystal of molecules, the gap in r²SCAN+rVV10 was typically 35 to 45% narrower than by G₀W₀ in our tests."], "values": {"refractive_index_at_long_wavelengths": 1.9, "electronic_permittivity": 3.59, "refractive_index_at_589_nm": 2.0, "refractive_index_at_589_nm_by_polarisation": {"nearly perpendicular to the bc plane": 1.54, "at 40° from c": 2.07, "at 51° from c": 2.32}, "birefringence_at_long_wavelengths": 0.635, "birefringence_at_589_nm": 0.783, "abbe_number": 7.9, "onset_of_direct_absorption_at_1_per_μm_eV": 2.87, "onset_above_band_gap_eV": 0.0, "onset_of_direct_absorption_at_10_per_μm_eV": 2.99, "direct_absorption_at_589_nm_per_μm": 0, "efficiency_of_an_ideal_solar_cell_0.5_μm_thick_by_direct_absorption_percent": 5.8}, "structure": {"cell": {"a": 7.062, "b": 8.644, "c": 10.053, "alpha": 78.62, "beta": 84.11, "gamma": 63.49}, "sites": [["C", "2i", 0.2168, 0.2757, 0.466], ["C", "2i", 0.2017, 0.9895, 0.7488], ["C", "2i", 0.2296, 0.3532, 0.3322], ["C", "2i", 0.2074, 0.8412, 0.8352], ["C", "2i", 0.2369, 0.1053, 0.4901], ["C", "2i", 0.2296, 0.9853, 0.6101], ["C", "2i", 0.2598, 0.266, 0.2245], ["C", "2i", 0.2394, 0.6889, 0.7871], ["C", "2i", 0.2731, 0.0134, 0.3815], ["C", "2i", 0.2628, 0.8323, 0.5644], ["C", "2i", 0.281, 0.095, 0.2488], ["C", "2i", 0.2454, 0.5325, 0.886], ["C", "2i", 0.2685, 0.6835, 0.6484], ["H", "2i", 0.1335, 0.5746, 0.9697], ["H", "2i", 0.1789, 0.1038, 0.7894], ["H", "2i", 0.1915, 0.3468, 0.5487], ["H", "2i", 0.2084, 0.4464, 0.8383], ["H", "2i", 0.1885, 0.8416, 0.9436], ["H", "2i", 0.2689, 0.3272, 0.1211], ["H", "2i", 0.2967, 0.5674, 0.6084], ["H", "2i", 0.4037, 0.4532, 0.9283], ["O", "2i", 0.2679, 0.1021, 0.0206], ["O", "2i", 0.2906, 0.8491, 0.425], ["O", "2i", 0.3605, 0.8515, 0.1553], ["N", "2i", 0.3056, 0.0101, 0.1335], ["Cl", "2i", 0.2077, 0.565, 0.2979]], "relaxed_in": "r²SCAN+rVV10", "starting_structure": "a measured one from the Crystallography Open Database"}, "ground_state": {"method": "r²SCAN+rVV10", "program": "dft", "energy_above_hull_meV_per_atom": 390, "magnetic_order": "none"}, "notes_on_the_results": {"notes": ["Every transition is moved up by 0.72 eV, which makes the least direct gap 2.87 eV, as in HSE06. That is also its band gap.", "The transition across r²SCAN+rVV10's least direct gap, at a point near k = (0.08, 0.25, −0.2), is weak: its Kane energy 2|p|²/m is 0.15 eV, as a mean over polarisations. The first transition at that point whose mean Kane energy is 1 eV or more lies 1.71 eV higher.", "Some polarisation reaches 1 per μm at 2.87 eV, and at 3.03 eV all of them do, a spread of 0.16 eV. The first polarisation lies at 15° from b and the last at 37° from a, 87° apart.", "Up to 10 eV, the mean ε₂, smoothed by 0.1 eV, has 6 peaks, of which the lowest in energy and the most prominent are 2.0 at 3.1 eV, 6.5 at 4.6 eV, 4.5 at 5.4 eV and 1.3 at 7.2 eV.", "Sunlight (AM1.5G) offers 2.6 mA/cm² above the band gap of 2.87 eV, of which a film 500 nm thick on a mirror, with no reflection at its front, absorbs 2.5. With only the radiative loss of a perfect absorber with that gap, a film's efficiency would be 5.8%.", "The remaining notes are on the crystal's structure and ground state.", "Its volume ends 7% smaller than in the measured structure from which it began. The calculation leaves out thermal and zero-point expansion."]}, "run_times": {"this_property": ["HSE06 single point with band energies (52 atoms, 24 k-points, bands at 6 k-points): 52 s on 32 vCPUs (Intel Xeon).", "r²SCAN+rVV10 single point with independent-particle optics (52 atoms, 40 k-points, 219 bands, k·p interpolation between the k-points): 62 s on 16 vCPUs (Intel Xeon).", "r²SCAN+rVV10 single point with independent-particle optics (52 atoms, 40 k-points, 1 k-point for the optics, 68 empty bands): 57 s on 16 vCPUs (Intel Xeon).", "Together these used 59 vCPU-minutes."]}}